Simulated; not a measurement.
{"material": "amorphous Sb₁₅S₈₅", "family": "selector and phase-change alloys", "design": {"base": "S", "second": "Sb", "second_percent": 15, "third": null, "third_percent": 0, "fourth": null, "fourth_percent": 0}, "nominal_atomic_percent": {"S": 85.0, "Sb": 15.0}, "method": "One cell of this glass. A learned potential (a NEP) made a melt of about 100 atoms at 1400 K. The DFT code then cooled it on r²SCAN+rVV10's own forces, from 1200 to 300 K at 14 K/ps under 0.3 GPa, at Γ, with large-core PAW datasets, a cutoff of 300 eV, a smearing of 0.15 eV, steps of 7 fs and a loose convergence of the electrons. It then relaxed the atoms and the volume at 0 K, with its usual datasets. One cell's values scatter about the glass's. The load was chosen to bring six trial glasses near their measured densities when a learned potential cooled them. So fast a quench leaves more disorder than a real glass has, and the composition may really crystallise or unmix. The DFT code calculated the cells in r²SCAN+rVV10 at Γ, without spin. A cell counts as relaxed if no force is over 0.15 eV/Å. A learned potential proposes how the ions follow a strain or a field, and directions in which it slides are pinned. That can leave one cell's modulus a fifth too high. The moduli are Voigt's averages, an upper bound. Neighbours are counted within 0.4 Å of the sum of their covalent radii but not across four-membered rings, and their means are over the atoms. The mean bond length averages each kind of bond's median. The formation energy is from the elements' crystals, in the same build and at the same cutoff but on their own k-meshes, with no correction. The electrons' responses are plain r²SCAN's. ε∞ and the Born charges are by perturbation theory, on a shifted 2×2×2 mesh. The spectrum is the DFT code's, of independent electrons on a 2×2×2 mesh, with the empty bands raised by HSE06's shift. Tauc's line is fitted where α is 100,000 to 400,000 per cm. The index is at 1550 nm, from that spectrum alone. The index leaves out the defects' absorption, below the Tauc gap or under 0.25 eV in r²SCAN. From that cut up to the foot of the range of Tauc's fit, or to 0.2 eV above the cut if that is higher, ε₂ is capped by a curve of Tauc's form, (1 − cut/E)², which is scaled to meet the spectrum there, so that ε₂ falls to zero with no step. That shape is a choice. The cut, and the share of ε₂ that the cap keeps, are the whole glass's. A nearly gapless cell's index can be a fifth from the others'.", "check_against_measurements": "None of these values has been checked against measurements.", "atoms_in_the_cell": {"S": 88, "Sb": 16}, "density_g_per_cm3": 2.71, "youngs_modulus_gpa": null, "mean_coordination": 2.173, "mean_bond_length_angstrom": 2.243, "formation_energy_ev_per_atom": -0.018, "static_dielectric_constant": 7.111, "refractive_index": 2.25, "tauc_gap_ev": 2.066, "bulk_modulus_gpa": null, "shear_modulus_gpa": null, "electronic_dielectric_constant": 5.327, "hse06_gap_between_levels_at_gamma_ev": 1.895, "failures": [], "structure_relaxed_by_dft": {"cubic_cell_side_angstrom": 14.297, "positions_angstrom": {"S": [[10.805, 3.672, 1.673], [10.055, 7.828, 10.329], [1.052, 9.727, 4.654], [12.708, 8.775, 12.455], [7.316, 2.368, 10.612], [12.526, 5.399, 10.158], [5.425, 9.791, 12.869], [13.533, 9.759, 14.049], [3.946, 13.341, 11.812], [5.012, 6.2, 7.205], [13.47, 0.095, 4.357], [14.063, 5.714, 11.513], [1.228, 4.404, 10.902], [9.772, 6.274, 11.715], [3.107, 9.643, 10.01], [8.407, 2.526, 8.877], [14.167, 4.664, 6.849], [5.47, 14.043, 8.808], [13.317, 8.184, 6.822], [2.474, 1.413, 1.019], [8.564, 2.795, 12.226], [8.342, 0.819, 2.648], [0.17, 5.959, 3.704], [5.627, 4.312, 7.707], [4.99, 11.246, 7.29], [10.402, 10.34, 0.334], [11.52, 10.884, 8.544], [12.162, 11.325, 0.142], [3.985, 3.928, 13.81], [11.585, 0.345, 9.106], [7.201, 3.829, 0.743], [12.547, 11.297, 10.288], [12.192, 6.558, 0.799], [11.685, 3.599, 10.642], [10.333, 12.072, 4.816], [2.27, 5.206, 9.308], [9.46, 10.642, 8.728], [10.822, 12.885, 2.863], [2.148, 12.747, 5.916], [10.421, 13.614, 6.115], [5.131, 13.173, 1.268], [2.118, 12.43, 11.537], [2.918, 4.146, 5.32], [8.67, 12.537, 8.928], [10.316, 0.061, 12.673], [8.096, 7.03, 12.726], [10.675, 5.391, 7.393], [8.781, 5.66, 6.599], [3.742, 6.388, 10.12], [10.414, 5.524, 0.933], [6.606, 10.256, 0.199], [5.649, 2.685, 0.385], [4.482, 9.463, 6.4], [11.073, 3.422, 6.923], [13.248, 1.607, 0.929], [14.282, 11.046, 3.52], [1.5, 5.814, 2.188], [6.751, 12.299, 0.407], [6.885, 12.593, 4.062], [4.999, 12.605, 3.296], [5.228, 0.761, 7.051], [13.606, 9.607, 10.796], [3.185, 10.135, 1.525], [8.691, 1.137, 13.398], [11.161, 7.181, 4.484], [11.678, 2.598, 0.081], [6.095, 3.275, 3.832], [7.398, 0.268, 4.39], [1.229, 1.282, 12.358], [4.976, 5.451, 12.94], [2.162, 11.466, 9.736], [11.37, 3.422, 4.894], [2.001, 0.522, 8.825], [7.981, 12.679, 10.889], [11.465, 8.593, 5.93], [13.881, 1.078, 6.122], [5.136, 5.094, 10.896], [10.252, 9.532, 2.23], [4.876, 7.196, 1.087], [13.724, 0.708, 11.593], [9.493, 12.513, 12.23], [0.24, 9.814, 6.564], [10.37, 0.538, 3.007], [6.539, 9.231, 3.349], [5.801, 6.512, 5.297], [2.521, 2.089, 2.964], [6.592, 8.575, 9.399], [7.047, 4.667, 2.731]], "Sb": [[8.134, 9.054, 11.313], [7.794, 4.962, 8.75], [1.316, 13.19, 3.696], [0.802, 2.894, 14.257], [1.567, 6.107, 5.838], [2.789, 0.792, 6.515], [5.343, 10.679, 9.667], [3.458, 8.589, 13.979], [13.311, 2.051, 9.547], [6.746, 8.768, 5.723], [12.366, 8.267, 2.594], [3.936, 1.029, 10.264], [13.866, 3.47, 4.726], [12.618, 13.419, 7.253], [3.852, 4.229, 3.032], [4.207, 8.474, 3.073]]}}, "notes_on_the_results": {"why_null": "Values of youngs_modulus_gpa, bulk_modulus_gpa and shear_modulus_gpa that aren't known to be sound are left out."}, "run_times": ["melt and quench on a learned NEP in LAMMPS, and an anneal on PET-MAD-S 1.6, of which only 4 hot melts are used here, 6 runs (97 to 104 atoms): 1,121 to 1,976 s each on 4 vCPUs (AMD EPYC).", "r²SCAN+rVV10 dynamics in the DFT code, for one of a quench's four stages, 16 runs (97 to 104 atoms): 241 to 417 s each on one H100.", "r²SCAN+rVV10 relaxation, 4 runs (97 to 104 atoms): 73 to 265 s each on 8 vCPUs (AMD EPYC, Intel Xeon).", "r²SCAN optical spectrum and HSE06 levels in the DFT code, 4 runs (97 to 104 atoms): 73 to 302 s each on 16 vCPUs (AMD EPYC, Intel Xeon).", "r²SCAN+rVV10 elastic constants in the DFT code, with the ions' moves proposed by the learned potential PET-MAD-S 1.6, 4 runs (97 to 104 atoms): 216 to 280 s each on 16 vCPUs (AMD EPYC, Intel Xeon).", "r²SCAN response to a field in the DFT code, 4 runs (97 to 104 atoms): 14 to 16 s each on one H100.", "r²SCAN+rVV10 force constants in the DFT code, along moves proposed by the learned potential PET-MAD-S 1.6, 4 runs (97 to 104 atoms): 148 to 380 s each on 16 vCPUs (Intel Xeon)."]}